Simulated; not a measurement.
{"formula": "MgTi3", "space_group": "P-6m2", "property": "altermagnetism and spin splitting", "method": {"name": "r²SCAN", "program": "dft", "known_error": "Its classing of a given order agreed with a second analysis for all 137 antiferromagnets in our tests, so it is as sure as the calculated order and structure."}, "caution": "The crystal's structure or ground state is in some doubt; see the notes after the results.", "structure": {"cell": {"a": 2.964, "c": 9.699}, "sites": [["Mg", "1a", 0, 0, 0], ["Ti", "1b", 0, 0, 0.5], ["Ti", "2h", "1/3", "2/3", 0.2673]], "relaxed_in": "r²SCAN", "starting_structure": "a calculated one from the Open Quantum Materials Database"}, "values": {"is_altermagnet": false, "largest_spin_moment_within_a_sphere_μB": 0.45}, "ground_state": {"method": "r²SCAN", "program": "dft", "energy_above_hull_meV_per_atom": 103, "magnetic_order": "antiferromagnetic", "kind_of_order_is_decided_in_this_method": false}, "notes_on_the_results": {"notes": ["In the calculated order, spins are opposed in 2/3 of the Ti2–Ti2 pairs at 2.96 Å. An element's sites are numbered as they come in the structure. The real crystal's pattern can be another.", "It isn't an altermagnet, since a translation takes one spin's atoms to the other's, which makes the two spins' bands the same at every k-point. None of the orders that were searched is one.", "The remaining notes are on the crystal's structure and ground state.", "Learned potentials relaxed some other structures of this formula and put them higher, and DFT didn't calculate them, so one may still be lower.", "The magnetic order is undecided, since the lowest states are too close to rank with confidence. DFT often gives a metal weak moments that the real one lacks, so this one's may not be real.", "In its magnetic order, a distortion strains the crystal by up to 1.7% and shifts atoms by up to 0.06 Å, which is averaged out in the structure that is given."]}}